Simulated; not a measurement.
{"material": "ZrO2 with Al on 6.25% of the cation sites and compensating vacancies on 1.56% of the O sites, as a (111) film at -2% biaxial strain", "wanted": "its permittivity, stiffness and piezoelectric constants", "series": ["Fluorite oxides with 2 Al on cation sites and 1 anion vacancy, in a cell of 32 formula units, as a (111) film at -2% strain: the host changes", "ZrO2 with 2 Al on cation sites and 1 anion vacancy, in a cell of 32 formula units, as a (111) film: the strain changes", "ZrO2 with 2 X on cation sites and 1 anion vacancy, in a cell of 32 formula units, as a (111) film at -2% strain: the element X changes", "ZrO2 with 2n Al on cation sites and n anion vacancies, in a cell of 32 formula units, as a (111) film at -2% strain: the number n changes"], "method": "Plane-wave PAW DFT in our DFT code, at 0 K, in a neutral periodic cell of 32 formula units, Zr30Al2O63, with a smooth cutoff centred at 570 eV (510 in HSE06). Structures were searched with the learned potential PET-MAD, and relaxed on the forces of r²SCAN+rVV10. The cations are in one fixed quasi-random arrangement. Vacancies and guest anions are on the lowest sites that a search of each stress-free phase found. The search for the tetragonal phase leans against forms in which Hf and Zr lose their eighth bond, so such a form can lie lower. The film is a bulk cell with no surfaces, whose plane is held at this strain from the same composition's stress-free polar phase (positive is tensile). It can stretch and shear out of that plane. The other phases are clamped to that plane, each in the lowest of the orientations that fit it best. One that wasn't found may last in an orientation that fits less well. Values in r²SCAN, PBEsol and LDA are each relaxed again in that functional, on its own lattice. Gaps are between the last filled and the first empty level on four k-points that include Γ, after a search for lower electronic states, and HSE06's are on the r²SCAN+rVV10 structures. Optical permittivities and Born charges are by perturbation theory, on k-points that our DFT code refines. The ions' harmonic response, the stiffness and the Berry phases are by finite differences on the k-point (¼, ¼, ¼).", "definitions": "Permittivities are relative and at fixed strain, stiffnesses are at fixed field, and piezoelectric constants are the proper ones. All are those of one domain, with no part from moving walls, hopping defects or a change of phase. Axes 1, 2 and 3 are x, y and z, which lie along or near each cell's a, b and c. In the polar phase a is the long axis, and c points along the polarisation as counted from the fluorite structure. The tetragonal phase has a cell like the fluorite's, and its fourfold axis is that of its largest shift, which is usually a. d33f is along the normal of the film, with the plane across it clamped. A mean is a third of the trace. Stiffnesses are the slopes of the stress in the strained state, and C13 is that of σ3. The effective polar frequency is that at which one vibration with all the Born charges' strength would give the ions' part of the permittivity. The shifts are means along axis 3, for a field or a strain along it, and linearity is tested only there. Coordinations are Hoppe's effective ones.", "known_errors": ["Mean errors of r²SCAN+rVV10 against measurements at room temperature, with marks that were set beforehand: monoclinic and polar fluorites' static permittivity, 17% on 4 values (mark 25%); bulk yttria-stabilised zirconia's static permittivity, 21% on 4 values (mark 20%) and 44% on 1 change with doping, which misses; doped tetragonal and cubic films' static permittivity, 41% on 6 values (mark 25%), which misses; yttria-stabilised zirconia's optical permittivity, 9% on 1 value (mark 10%).", "For HfO2 and its alloys alone, the sizes were off by these amounts: static permittivity −31 to +145% (8 values).", "For ZrO2 and its alloys alone, the sizes were off by these amounts: static permittivity −11 to +27% (6 values); optical permittivity +9% (1 value).", "Laboratories differ by up to about half on these permittivities. Stiffnesses, piezoelectric constants, strained films and uncompensated vacancies weren't checked against measurements.", "Against denser k-meshes, in one or two doped cells, the semilocal permittivities, stiffnesses and e33 moved by 0.2% at most, and the shears' e by under 2%, but the one k-point splits tetragonal HfO2's two equal principal values by up to 6%.", "In 16 polar cells VASP, along our DFT code's patterns of shifts, differed on average by 2.9% in the ions' part of ε33, 3.7% in e33 and 0.6% in C33.", "In 3 doped hafnias, the standard deviation between two or three quasi-random arrangements was 0 to 2% in the monoclinic phase's mean static permittivity, 1 to 5% in the polar one's, 18 to 39% in the tetragonal one's and 7 to 43% in e33.", "In 5 doped zirconias, the standard deviation between two or three quasi-random arrangements was 0 to 1% in the monoclinic phase's mean static permittivity, 1 to 10% in the polar one's, 2 to 7% in the tetragonal one's and 3 to 32% in e33."], "doubts": ["Some of these results are doubtful; see the notes after them."], "phases": {"polar orthorhombic (Pca2₁)": {"not_found": "It relaxed to a structure nearer to the tetragonal phase. It ended 0.19 Å rms from the pure tetragonal phase, with 0 atoms over 0.7 Å from its sites, and 8% of the way to the polar phase."}, "tetragonal (P4₂/nmc)": {"orientation": "It has its fourfold axis at about 55° to the film's normal.", "mean_static_permittivity": {"r²SCAN+rVV10": 47.0, "r²SCAN": 33.6, "PBEsol": 53.7, "LDA": 37.0}, "static_permittivity_normal_to_the_film": {"r²SCAN+rVV10": 64.9, "r²SCAN": 35.3, "PBEsol": 75.0, "LDA": 44.3}, "static_permittivity's_principal_values": {"r²SCAN+rVV10": [19.2, 37.5, 84.4], "r²SCAN": [19.1, 39.3, 42.3], "PBEsol": [20.6, 41.4, 99.2], "LDA": [20.8, 36.3, 53.7]}, "mean_optical_permittivity": {"r²SCAN+rVV10": 4.95, "r²SCAN": 4.88, "PBEsol": 5.39, "LDA": 5.41}, "gap_eV": {"r²SCAN+rVV10": 4.31, "r²SCAN": 4.25, "PBEsol": 3.87, "LDA": 3.91, "HSE06": 5.43}, "lattice_constants_A": {"r²SCAN+rVV10": [5.211, 5.053, 5.061], "r²SCAN": [5.252, 5.088, 5.093], "PBEsol": [5.192, 5.046, 5.054], "LDA": [5.123, 5.004, 5.012]}, "share_of_Hf_and_Zr_with_eight_bonds_of_those_that_vacancies_allow": {"r²SCAN+rVV10": 0.8, "r²SCAN": 0.53, "PBEsol": 0.84, "LDA": 0.84}, "what_explains_them_in_r²SCAN+rVV10": {"angles_deg": [87.7, 88.3, 88.1], "volume_per_cation_site_A3": 33.26, "density_g_per_cm3": 5.927, "by_element": {"Al": {"coordination": 4.0, "bond_A": 1.818, "bader_charge_e": 2.59, "mean_born_charge_e": 3.29, "shift_against_O_pm_per_MV_per_cm": 2.5}, "Zr": {"coordination": 6.5, "bond_A": 2.141, "bader_charge_e": 2.69, "mean_born_charge_e": 5.34, "shift_against_O_pm_per_MV_per_cm": 2.64}, "O": {"coordination": 3.1, "bond_A": 2.115, "bader_charge_e": -1.36, "mean_born_charge_e": -2.65}}, "mean_stress_in_the_plane_GPa": -1.4, "anions'_mean_tetragonal_shift_along_a_b_c_A": [0.29, 0.01, 0.05], "vacancies'_and_guest_anions'_sites": [{"what": "anion vacancy", "bonded_sites": ["Al", "Zr", "Zr", "Zr"], "nearest_dopant_A": 2.4}], "effective_polar_frequency_per_cm": 209, "ions'_part_of_the_permittivity_33": {"linear": 56.6, "between fields of ±1 MV/cm": 63.2}}}, "monoclinic (P2₁/c)": {"not_found": "It relaxed to a structure nearer to the tetragonal phase. It ended 0.30 Å rms from the pure tetragonal phase, with 0 atoms over 0.7 Å from its sites, and 25% of the way to the monoclinic phase."}}, "changes": {"from": "ZrO2 with Al on 6.25% of the cation sites and compensating vacancies on 1.56% of the O sites, as a (111) film at 0% biaxial strain", "the tetragonal phase's static permittivity normal to the film, with its fourfold axis at about 55° to the film's normal": {"r²SCAN+rVV10": 28.5, "r²SCAN": 1.2, "PBEsol": 37.0, "LDA": 7.7, "methods_agree_on_the_sign": "yes"}}, "r²SCAN+rVV10_structure_of_the_tetragonal_phase": {"cell_A": [[10.418, 0.218, 0.183], [0.115, 10.104, 0.183], [0.115, 0.218, 10.119]], "fractional_positions": {"Al": "0.9848 0.9917 0.9876; 0.2607 0.5159 0.2621", "Zr": "0.9993 0.9999 0.4929; 0.9892 0.2306 0.2273; 0.9994 0.2288 0.7515; 0.9898 0.4821 0.9890; 0.9952 0.4863 0.5052; 0.9980 0.7610 0.2296; 0.0036 0.7541 0.7528; 0.2542 0.0130 0.2616; 0.2510 0.0082 0.7650; 0.2552 0.2695 0.0246; 0.2510 0.2683 0.5062; 0.2446 0.5039 0.7597; 0.2504 0.7567 0.0103; 0.2617 0.7614 0.5087; 0.4925 0.0044 0.0053; 0.4995 0.0050 0.5060; 0.5012 0.2567 0.2555; 0.4945 0.2576 0.7516; 0.4976 0.5064 0.0004; 0.5020 0.5043 0.4975; 0.4993 0.7478 0.2529; 0.4963 0.7532 0.7516; 0.7471 0.9968 0.2497; 0.7460 0.0003 0.7506; 0.7397 0.2475 0.9929; 0.7508 0.2507 0.4951; 0.7702 0.5060 0.2547; 0.7532 0.5050 0.7487; 0.7480 0.7478 0.0001; 0.7597 0.7536 0.5043", "O": "0.1518 0.1302 0.1330; 0.1007 0.1349 0.3773; 0.1515 0.1239 0.6289; 0.0825 0.0888 0.8749; 0.0929 0.3719 0.1217; 0.1635 0.4294 0.3865; 0.0973 0.3641 0.6263; 0.1455 0.3582 0.8729; 0.1617 0.6386 0.1729; 0.1516 0.6169 0.6083; 0.0980 0.6114 0.8792; 0.0832 0.8751 0.0843; 0.1494 0.8578 0.3542; 0.1008 0.8670 0.6046; 0.1650 0.8418 0.8418; 0.3989 0.1389 0.1343; 0.3486 0.1261 0.3873; 0.4002 0.1313 0.6342; 0.3389 0.1292 0.8899; 0.3412 0.4016 0.1494; 0.4099 0.3655 0.3968; 0.3476 0.3814 0.6370; 0.3944 0.3773 0.8892; 0.4097 0.6492 0.1108; 0.3498 0.6222 0.3676; 0.4026 0.6351 0.6202; 0.3474 0.6265 0.8726; 0.3399 0.8906 0.1266; 0.4022 0.8762 0.3808; 0.3529 0.8837 0.6287; 0.4008 0.8779 0.8822; 0.6474 0.1170 0.1207; 0.6019 0.1243 0.3741; 0.6483 0.1233 0.6203; 0.5920 0.1271 0.8748; 0.5896 0.3617 0.1082; 0.6559 0.3741 0.3601; 0.5994 0.3714 0.6153; 0.6439 0.3764 0.8631; 0.6552 0.6121 0.1222; 0.6141 0.6242 0.3721; 0.6512 0.6247 0.6201; 0.6024 0.6279 0.8727; 0.5946 0.8717 0.1265; 0.6506 0.8735 0.3796; 0.6041 0.8750 0.6283; 0.6478 0.8772 0.8781; 0.9020 0.1024 0.1028; 0.8480 0.1270 0.3585; 0.8996 0.1277 0.6109; 0.8371 0.1337 0.8553; 0.8420 0.3621 0.1209; 0.9101 0.3711 0.3668; 0.8471 0.3804 0.6124; 0.8941 0.3717 0.8652; 0.9090 0.6141 0.1213; 0.8779 0.6275 0.3739; 0.9040 0.6251 0.6267; 0.8494 0.6264 0.8716; 0.8380 0.8531 0.1384; 0.9019 0.8786 0.3746; 0.8532 0.8741 0.6297; 0.9030 0.8801 0.8833"}}, "notes_on_the_results": {"doubts": ["In r²SCAN the tetragonal cell has distorted with the cell's own period, and only 53% of the Hf and Zr that could have eight bonds keep them. That can halve its permittivity. The other methods are in a less distorted form."]}, "run_times": ["one phase's search with PET-MAD, and its r²SCAN+rVV10 relaxations in our DFT code, 6 runs (95 atoms): 612 to 2,609 s each on 4 vCPUs (AMD EPYC).", "one phase's r²SCAN+rVV10 relaxations in our DFT code as a clamped film, with starts and steps from PET-MAD, 3 runs (95 atoms): 401 to 1,468 s each on 8 vCPUs (Intel Xeon).", "r²SCAN+rVV10 relaxations and responses to fields and strains, for 1 phase, in our DFT code (95 atoms): 790 s on 16 vCPUs (Intel Xeon).", "the phases relaxed again in r²SCAN, in our DFT code, with steps from PET-MAD (95 atoms): 137 s on 8 vCPUs (AMD EPYC).", "r²SCAN relaxations and responses to fields and strains, for 1 phase, in our DFT code (95 atoms): 388 s on 16 vCPUs (AMD EPYC).", "the phases relaxed again in PBEsol, in our DFT code, with steps from PET-MAD (95 atoms): 131 s on 8 vCPUs (Intel Xeon).", "PBEsol relaxations and responses to fields and strains, for 1 phase, in our DFT code (95 atoms): 362 s on 16 vCPUs (AMD EPYC 9R45).", "the phases relaxed again in LDA, in our DFT code, with steps from PET-MAD (95 atoms): 74 s on 8 vCPUs (AMD EPYC).", "LDA relaxations and responses to fields and strains, for 1 phase, in our DFT code (95 atoms): 758 s on 16 vCPUs (Intel Xeon).", "HSE06 single points in our DFT code, with a search for lower electronic states (95 atoms): 698 s on 16 vCPUs (Intel Xeon)."]}